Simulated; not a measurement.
{"formula": "Ga(IO3)3", "space_group": "P6_3", "property": "surface energy and band edges", "of": {"face": "(1 0 -1 1)", "terminations": ["O, with I at 0.17 Å, O at 0.33 Å, O at 0.42 Å and O at 0.76 Å beneath it as cut", "O, with GaO at 0.36 Å beneath it as cut"]}, "method": {"name": "r²SCAN on a slab, with HSE06 for the band edges that are marked so", "program": "dft"}, "notes": ["The cut parts a slightly buckled plane of atoms, and a face that ends in the whole plane can have very different values.", "The slab's two sides differ, so its energy and stress are their means, and any pair of numbers is in the order of the terminations.", "The slab is bare and stoichiometric. A learned potential (PET-OMat) chose its cut and starting positions, from which r²SCAN relaxed it, with its middle held.", "The values leave out spin–orbit coupling.", "The remaining notes are on the crystal's structure and ground state.", "The gap in r²SCAN is typically 20 to 30% too narrow, by our tests."], "caution": "Some of these results are doubtful; see the notes after them.", "structure": {"cell": {"a": 9.128, "c": 5.308}, "sites": [["Ga", "2b", "1/3", "2/3", 0], ["I", "6c", 0.0226, 0.3364, 0.642], ["O", "6c", 0.0482, 0.2207, 0.8928], ["O", "6c", 0.127, 0.5498, 0.7894], ["O", "6c", 0.1915, 0.7128, 0.2283]], "relaxed_in": "r²SCAN", "starting_structure": "a measured one from the Crystallography Open Database", "slab": {"atoms": 130, "thickness_A": 22.0, "surface_cell": {"a": 9.13, "b": 10.56, "gamma": 64.4}}}, "values": {"mean_surface_energy_J_per_m2": null, "ionisation_energy_eV": null, "electron_affinity_eV": null}, "ground_state": {"method": "r²SCAN", "program": "dft", "energy_above_hull_meV_per_atom": 0, "magnetic_order": "none"}, "notes_on_the_results": {"notes": ["Relaxing forms new O–O bonds of 1.25 Å, as in O₂ or its anion, but the run has none of the spin that those have. So its figures are unreliable, and none is given as a value.", "The cut breaks 4.6 Ga–O (1.97 Å) and 2.3 I–O (1.79 to 1.83 Å) bonds per nm², for the two new faces together."], "on_the_method": {"known_error": "None applies, since it gives no value."}}, "run_times": {"this_property": ["The learned potential PET-OMat, first guess at the structure, which DFT may not use (26 atoms): 10 s on 4 vCPUs (Intel Xeon).", "The learned potential PET-OMat, screening and relaxations of candidate slabs, 5 runs: from 3.1 min (at most 128 atoms, 1 face) to 11 min (at most 128 atoms, 10 faces) on 16 vCPUs, summing to 27 min.", "r²SCAN relaxation in a fixed cell (52 atoms, 8 k-points, cell with vacuum, 11 steps): 4.2 min on 4 vCPUs (Intel Xeon Platinum 8488C).", "r²SCAN relaxation in a fixed cell, 3 runs (78 atoms, cell with vacuum): from 2.1 min (4 k-points, 13 steps) to 3.4 min (8 k-points, 11 steps) on 16 vCPUs (AMD EPYC), summing to 8.9 min.", "r²SCAN single point, 2 runs (cell with vacuum): 30 s (52 atoms, 12 k-points) and 72 s (78 atoms, 8 k-points) on 16 vCPUs (AMD EPYC).", "r²SCAN single point, 3 runs (26 atoms): from 23 s (48 k-points) to 6.0 min (540 k-points) on 4 vCPUs, summing to 7.0 min.", "r²SCAN single point (78 atoms, 36 k-points, cell with vacuum): 8 s on one H100 GPU.", "r²SCAN relaxation in a fixed cell, 4 runs (cell with vacuum): from 53 s (78 atoms, 8 k-points, 6 steps) to 12 min (130 atoms, 16 k-points, 12 steps) on 16 vCPUs (AMD EPYC), summing to 18 min.", "r²SCAN single point, 14 runs: from 12 s (78 atoms, 3 k-points, cell with vacuum) to 9.6 min (130 atoms, 36 k-points, cell with vacuum) on 16 vCPUs (AMD EPYC), summing to 35 min.", "r²SCAN single point, 2 runs (26 atoms): 22 s (45 k-points) and 35 s (36 k-points) on 4 vCPUs (AMD EPYC).", "r²SCAN single point with band energies, 3 runs (cell with vacuum): from 97 s (78 atoms, 12 k-points, bands at 18 k-points) to 12 min (130 atoms, 36 k-points, bands at 14 k-points) on 16 vCPUs (AMD EPYC), summing to 18 min.", "r²SCAN single point with band energies, 2 runs (26 atoms, bands at 1 k-point): 14 s (16 k-points) and 21 s (36 k-points) on 4 vCPUs (AMD EPYC).", "HSE06 single point with band energies (26 atoms, 16 k-points, bands at 2 k-points): 48 s on 16 vCPUs (AMD EPYC).", "HSE06 single point, 3 runs (cell with vacuum): from 75 s (52 atoms, 6 k-points) to 8.9 min (78 atoms, 6 k-points) on 16 vCPUs (AMD EPYC), summing to 12 min.", "Together these used 33 vCPU-hours and 8 s of an H100.", "These runs were for 6 cuts of its faces together."]}}